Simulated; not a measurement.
{"formula": "BaSiO3", "space_group": "R-3m", "property": "point defect", "of": {"defect": "Pr on Ba's site", "site": ["Ba", "6c", 0, 0, 0.2135]}, "method": {"name": "HSE06 supercell at one k-point, with the atoms held where r²SCAN left them after a search in PBEsol, and corrected for its size, with the 4f electrons of Pr held in the core, as many as Pr³⁺ has", "program": "VASP 6.6.1, with our DFT code for the band gap and the permittivities, and pydefect 0.10.1 for the correction", "known_error": "This sort of defect wasn't checked systematically, but donors' levels deeper than 0.1 eV were 0.3 eV from measured ones on average, and anion vacancies' 0.5 eV; any level at which the 4f shell of Pr gains or loses an electron is missing, and so is any charge that needs one."}, "notes": ["Charges from +1 to −1 were calculated, in a supercell of 90 atoms whose images lie 10.8 Å apart. There, at one mean-value k-point, away from Γ, VASP relaxed eleven defect structures with PBEsol, and then, with r²SCAN, the best at each charge that the defect held. A relaxation stops, often at its first step in the second functional, once it is predicted to gain under 4 meV more in the first or 8 meV in the second, and that gain is counted. One that runs out of steps may have up to 50 meV left. The size correction (after Kumagai and Oba) uses a static permittivity of 17 to 27 by axis. Of two sites it is on the one that is lowest at a charge of +1, by 0.12 eV in PBEsol. Its other charges were started only there, and on another site its levels may differ.", "The 4f electrons of Pr are held in the core, so any band edge, level or trapping that they would bring is left out.", "This Pr has its usual valence at a charge of +1, so at −1 the last electrons may be trapped on the host's atoms beside it. Only the nearest neighbours are listed, so longer bonds may be left out.", "The remaining notes are on the crystal's structure and ground state.", "A real form can lie above another if it is made at high pressure or temperature. DFT can also misrank two forms, as r²SCAN puts rutile above anatase, and hcp Co above bcc.", "The gap in r²SCAN is typically 20 to 30% too narrow, by our tests."], "caution": "Some of these results are doubtful; see the notes after them.", "values": {"host_band_gap_eV": 5.31, "stable_charges": null, "transition_levels": [{"charges": "+1/-1", "above_valence_band_eV": null, "below_conduction_band_eV": null}]}, "structure": {"cell": {"a": 5.552, "c": 19.967}, "sites": [["Ba", "3a", 0, 0, 0], ["Ba", "6c", 0, 0, 0.2135], ["Si", "3b", 0, 0, 0.5], ["Si", "6c", 0, 0, 0.3806], ["O", "9e", 0.5, 0, 0], ["O", "18h", 0.1413, 0.8587, 0.5583]], "relaxed_in": "r²SCAN", "starting_structure": "a calculated one from the Materials Project"}, "ground_state": {"method": "r²SCAN", "program": "our DFT code", "energy_above_hull_meV_per_atom": 256, "magnetic_order": "none"}, "notes_on_the_results": {"notes": ["VASP then ran HSE06 on three of the defect's structures and on the perfect cell, with the atoms held. Those are the states that were stable in r²SCAN or might become so, and the hybrid hasn't tested any other charge. The valence-band top is the perfect cell's highest level, moved by r²SCAN's step from its k-point to the true top, and the gap of 5.3 eV is HSE06's by our DFT code.", "The study in r²SCAN has these doubts. At a charge of −1, but for the move of the conduction-band bottom to HSE06's, electrons are bound hardly more deeply than in the perfect crystal, if at all, and may lie on the host. So that charge isn't counted. Whether a charge more negative than +1 is stable isn't known, since that turns on an energy that this method can't give. The hybrid ran only on its structures, so a level beside a charge of −1 isn't settled here either.", "As the Fermi level rises through the gap, the defect's charge seems to go from +1 to −1. (+1/−1) isn't settled, and came out 4.01 eV above the valence-band top and 1.30 eV below the conduction-band bottom. It takes more than one electron at once (negative U), and there the charge 0 lies 0.38 eV higher.", "Counting from the valence-band top, the study from r²SCAN's energies, in the same gap, has (+1/−1) at 4.22 eV. Not all of that study's levels are settled.", "At a charge of +1, it has 12 O at 2.67 to 2.80 Å and 4 Si at 3.26 to 3.30 Å, where Ba had 12 O at 2.80 to 2.88 Å and 4 Si at 3.34 Å. At a charge of −1, it has 10 O at 2.30 to 2.74 Å and 4 Si at 3.24 to 3.45 Å, where Ba had 12 O at 2.80 to 2.88 Å and 4 Si at 3.34 Å (of which 2 O are now 3.27 Å away), and one O atom has moved 0.9 Å towards the defect's site.", "HSE06 often makes so wide a gap too narrow, by a few tenths of an eV or, in the widest, by over 2 eV, so levels may lie further from one edge or both than is given, and one just inside the true gap may be missed.", "The remaining notes are on the crystal's structure and ground state.", "The crystal lies 256 meV per atom above another structure of this formula, one from the Materials Project in space group C2/c."]}, "run_times": {"this_property": ["Our DFT code, r²SCAN single point (15 atoms, 4×4×4 k-mesh): 9 s on 4 vCPUs (AMD EPYC).", "Our DFT code, HSE06 single point with band energies (15 atoms, 36 k-points, bands at 1 k-point): 25 s on 16 vCPUs (AMD EPYC).", "Our DFT code, r²SCAN single point with band energies (15 atoms, 128 k-points, bands at 4 k-points): 8 s on 4 vCPUs (AMD EPYC).", "Our DFT code, r²SCAN DFPT Γ-point phonons, permittivity and Born charges with their ground state (15 atoms, 4×4×4 k-mesh, further k-points of its own for the field's response): 27 s on 16 vCPUs (AMD EPYC).", "pydefect, finite-size charge corrections, 12 runs: 2 to 4 s each on 4 vCPUs, summing to 34 s.", "Its runs, timed or not, include those on the perfect crystal, and the semilocal search for the defect's structures."]}}